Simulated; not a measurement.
{"material": "amorphous Nb₅₉Ti₂₄Ta₁₁Ba₆ oxide", "family": "optical oxide films and glasses", "design": {"base": "Nb", "second": "Ti", "second_percent": 24, "third": "Ta", "third_percent": 11, "fourth": "Ba", "fourth_percent": 6}, "nominal_atomic_percent": {"Ba": 1.82, "Nb": 17.93, "O": 69.6, "Ta": 3.34, "Ti": 7.29}, "method": "One cell of this glass, which learned potentials quenched from the melt and DFT then relaxed. One cell's values scatter about the glass's. Springs kept the hot anions from pairing. So fast a quench leaves more disorder than a real glass has, and the composition may really crystallise or unmix. VASP then calculated the cells in r²SCAN+rVV10 at one k-point, without spin. A cell counts as relaxed if no force is over 0.15 eV/Å. A learned potential proposes how the ions follow a strain or a field, and directions in which it slides are pinned. That can leave one cell's modulus a fifth too high. The moduli are Voigt's averages, an upper bound. Neighbours are counted within 1.32 times the cation's usual distance to its three nearest anions, and their means are over the cations. The mean bond length averages each kind of bond's median. The formation energy is from the elements' crystals and molecules, whose runs had their own cutoff and k-meshes, with no correction. The electrons' responses are plain r²SCAN's. The spectrum is of independent electrons on a finer mesh, with the empty bands raised by HSE06's shift. Tauc's line is fitted where α is 30,000 to 200,000 per cm, and no gap is given where it ends well below the cells' lowest transitions. The index is at 633 nm, from ε∞ in a finite field, with that spectrum's dispersion.", "check_against_measurements": {"summary": "Against measurements on dense films and bulk glasses of oxides and oxynitrides, this method's mean error, and its root-mean-square error in a change, were: density 1% low and 5% (45 cases); Young's modulus 18% low and 21% (29 cases); index 1% high and 3% (34 cases); dielectric constant κ 3% low and 37% (76 cases); Tauc gap 13% low and 23% (31 cases, and 1 with no value). Over amorphous materials of all sorts, they were 1% high and 2% for 50 bond lengths, and 1% high and 13% for 53 coordination numbers. No formation energy or thermal conductivity was compared.", "properties": {"density": {"bar": "met", "least_change_taken_as_resolved": "12%"}, "Young's modulus": {"bar": "missed, with an error in a change of 21% (23% among films), against a bar of 11% and 64% for predicting no change", "least_change_taken_as_resolved": "26%"}, "refractive index": {"bar": "missed, with an error in a change of 4.1% among films, against a bar of 3.5% and 19% for predicting no change", "least_change_taken_as_resolved": "7%"}, "dielectric constant κ": {"bar": "missed, with an error in a change of 37% (45% among films), against a bar of 15% and 90% for predicting no change", "least_change_taken_as_resolved": "57%"}, "Tauc gap": {"bar": "missed, with an error in a change of 23%, against a bar of 9% and 39% for predicting no change", "least_change_taken_as_resolved": "26%"}, "mean bond length": {"bar": "missed, with an error in a change of 2.7% among films, against a bar of 2% and 22% for predicting no change", "least_change_taken_as_resolved": "4%"}, "mean coordination number": {"bar": "missed, with an error in a change of 13% (15% among films), against a bar of 10% and 69% for predicting no change", "least_change_taken_as_resolved": "17%"}}}, "atoms_in_the_cell": {"Ba": 2, "Nb": 19, "O": 71, "Ta": 3, "Ti": 7}, "density_g_per_cm3": 4.769, "youngs_modulus_gpa": 78.942, "mean_coordination": 5.839, "mean_bond_length_angstrom": 2.036, "formation_energy_ev_per_atom": -2.989, "static_dielectric_constant": 24.029, "refractive_index": 2.193, "tauc_gap_ev": 4.172, "bulk_modulus_gpa": 62.0, "shear_modulus_gpa": 30.65, "electronic_dielectric_constant": 4.563, "hse06_gap_between_levels_at_gamma_ev": 4.142, "failures": [], "structure_from_the_learned_potential": {"cubic_cell_side_angstrom": 11.245, "positions_angstrom": {"Ba": [[10.269, 3.174, 6.745], [3.362, 4.713, 2.857]], "Nb": [[1.482, 2.748, 0.227], [2.404, 10.171, 11.038], [6.152, 8.206, 5.308], [9.159, 3.25, 10.654], [10.561, 5.771, 3.926], [2.669, 5.687, 6.781], [2.231, 1.145, 8.149], [9.539, 9.141, 9.873], [11.154, 1.912, 3.422], [3.702, 1.011, 5.062], [8.505, 5.625, 1.38], [0.212, 6.36, 0.094], [2.592, 8.876, 5.473], [5.09, 3.896, 9.382], [4.417, 10.239, 2.308], [5.88, 7.128, 1.818], [7.366, 1.75, 8.688], [10.737, 11.074, 0.708], [3.659, 6.86, 10.112]], "O": [[1.386, 4.526, 7.093], [9.488, 9.281, 0.725], [1.506, 1.167, 4.475], [2.734, 11.018, 9.285], [6.555, 5.285, 2.055], [1.055, 5.53, 3.994], [2.03, 2.422, 9.497], [4.007, 0.028, 0.612], [2.546, 9.67, 1.729], [5.267, 2.166, 10.213], [10.375, 5.81, 1.861], [10.612, 3.498, 4.083], [9.557, 5.197, 10.914], [0.781, 9.612, 4.778], [9.969, 5.78, 5.736], [3.412, 8.71, 10.523], [5.555, 9.009, 1.494], [3.692, 2.343, 3.927], [5.613, 0.464, 2.394], [1.224, 0.664, 0.397], [5.453, 7.211, 9.432], [6.761, 9.119, 6.818], [1.726, 6.623, 10.35], [4.313, 8.343, 5.95], [4.307, 4.489, 7.697], [0.922, 7.485, 1.413], [7.774, 1.889, 3.596], [5.396, 7.126, 3.573], [10.377, 0.804, 4.86], [7.813, 8.627, 9.833], [8.239, 6.545, 8.098], [10.587, 7.747, 3.539], [3.853, 4.87, 10.33], [8.571, 4.913, 3.383], [8.345, 3.649, 1.232], [5.991, 9.647, 4.058], [3.336, 2.659, 0.775], [6.71, 0.003, 8.545], [9.759, 11.064, 10.351], [10.807, 2.481, 10.799], [6.138, 2.918, 7.711], [9.464, 9.665, 8.025], [5.89, 3.861, 4.413], [5.564, 0.793, 5.183], [0.559, 0.961, 7.322], [1.049, 4.541, 0.27], [4.353, 6.639, 0.897], [2.45, 10.687, 6.369], [8.672, 1.128, 7.563], [1.796, 7.381, 6.278], [8.114, 7.475, 2.304], [10.426, 7.479, 10.146], [3.562, 10.533, 4.041], [8.304, 10.302, 2.998], [0.648, 9.647, 10.827], [7.856, 1.832, 10.553], [10.152, 1.198, 1.924], [7.898, 7.471, 5.087], [11.13, 10.019, 2.34], [7.678, 4.361, 6.247], [1.131, 2.67, 2.136], [6.094, 6.261, 6.336], [5.837, 2.921, 1.753], [8.83, 3.391, 8.849], [7.329, 6.651, 0.178], [8.017, 10.964, 5.564], [3.861, 5.088, 5.419], [3.429, 1.825, 6.871], [2.543, 8.053, 3.75], [6.607, 4.812, 9.684], [3.206, 6.697, 8.323]], "Ta": [[5.707, 4.436, 6.238], [7.141, 3.574, 3.01], [7.07, 0.13, 4.047]], "Ti": [[1.028, 8.617, 2.874], [7.937, 10.476, 7.348], [7.155, 6.818, 9.577], [9.269, 8.888, 2.498], [0.618, 0.01, 5.583], [4.891, 1.742, 0.767], [8.205, 6.132, 6.351]]}}, "structure_relaxed_by_dft": {"cubic_cell_side_angstrom": 11.218, "positions_angstrom": {"Ba": [[10.183, 3.151, 6.71], [3.368, 4.705, 2.834]], "Nb": [[1.51, 2.715, 0.226], [2.414, 10.165, 10.995], [6.114, 8.187, 5.315], [9.142, 3.18, 10.664], [10.559, 5.781, 3.919], [2.639, 5.676, 6.743], [2.225, 1.149, 8.11], [9.522, 9.121, 9.839], [11.13, 1.922, 3.402], [3.689, 1.024, 5.036], [8.49, 5.6, 1.355], [0.227, 6.334, 0.095], [2.555, 8.857, 5.497], [5.062, 3.89, 9.363], [4.426, 10.2, 2.338], [5.889, 7.125, 1.806], [7.293, 1.713, 8.735], [10.698, 11.081, 0.667], [3.669, 6.859, 10.078]], "O": [[1.382, 4.487, 7.064], [9.438, 9.328, 0.692], [1.489, 1.169, 4.48], [2.747, 11.005, 9.263], [6.551, 5.27, 2.023], [1.08, 5.538, 4.025], [2.055, 2.413, 9.479], [4.025, 0.018, 0.63], [2.557, 9.66, 1.737], [5.282, 2.14, 10.147], [10.351, 5.817, 1.857], [10.6, 3.52, 4.042], [9.533, 5.131, 10.886], [0.788, 9.625, 4.738], [9.944, 5.764, 5.716], [3.44, 8.708, 10.493], [5.571, 9.007, 1.484], [3.683, 2.313, 3.855], [5.633, 0.454, 2.395], [1.265, 0.657, 0.414], [5.451, 7.211, 9.366], [6.685, 9.104, 6.82], [1.726, 6.646, 10.336], [4.262, 8.264, 5.94], [4.288, 4.496, 7.678], [0.949, 7.451, 1.429], [7.779, 1.89, 3.619], [5.379, 7.113, 3.551], [10.332, 0.846, 4.862], [7.784, 8.63, 9.781], [8.235, 6.538, 8.058], [10.577, 7.753, 3.529], [3.832, 4.87, 10.319], [8.548, 4.922, 3.382], [8.335, 3.622, 1.248], [5.94, 9.634, 4.053], [3.371, 2.642, 0.753], [6.659, 11.183, 8.58], [9.749, 11.062, 10.266], [10.796, 2.387, 10.808], [6.119, 2.912, 7.709], [9.454, 9.643, 7.985], [5.861, 3.853, 4.389], [5.558, 0.818, 5.17], [0.536, 0.979, 7.325], [1.05, 4.514, 0.251], [4.358, 6.642, 0.873], [2.418, 10.662, 6.4], [8.59, 1.094, 7.57], [1.726, 7.38, 6.286], [8.107, 7.457, 2.288], [10.364, 7.444, 10.158], [3.536, 10.513, 4.06], [8.287, 10.266, 2.996], [0.652, 9.632, 10.784], [7.819, 1.777, 10.603], [10.112, 1.201, 1.917], [7.868, 7.467, 5.064], [11.105, 10.002, 2.29], [7.66, 4.34, 6.219], [1.168, 2.654, 2.14], [6.073, 6.249, 6.32], [5.845, 2.902, 1.744], [8.776, 3.321, 8.869], [7.345, 6.648, 0.162], [7.995, 10.904, 5.56], [3.844, 5.057, 5.397], [3.404, 1.851, 6.831], [2.545, 8.034, 3.76], [6.588, 4.8, 9.677], [3.177, 6.671, 8.3]], "Ta": [[5.678, 4.418, 6.223], [7.139, 3.569, 3.017], [7.054, 0.135, 4.045]], "Ti": [[1.073, 8.625, 2.836], [7.904, 10.447, 7.359], [7.149, 6.806, 9.528], [9.264, 8.874, 2.482], [0.577, 0.024, 5.583], [4.925, 1.716, 0.756], [8.181, 6.116, 6.309]]}}, "run_times": ["melt and quench on the learned potential PET-MAD-S 1.6 (with VASP's single points, to correct its pressure), 6 runs (98 to 102 atoms): 7,977 to 8,706 s each on 4 vCPUs (AMD EPYC, Intel Xeon).", "r²SCAN+rVV10 relaxation in VASP, 6 runs (98 to 102 atoms): 700 to 1,755 s each on 16 vCPUs (AMD EPYC, Intel Xeon).", "r²SCAN response to a field in VASP, 4 runs (98 to 102 atoms): 3,051 to 4,294 s each on 16 vCPUs (AMD EPYC, Intel Xeon).", "r²SCAN response to a field in VASP (again, by damped steps, as the Born charges had missed their sum rule), 3 runs (98 to 102 atoms): 3,084 to 6,692 s each on 16 vCPUs (AMD EPYC, Intel Xeon).", "r²SCAN+rVV10 force constants in VASP, 4 runs (98 to 102 atoms): 886 to 1,309 s each on 16 vCPUs (AMD EPYC, Intel Xeon).", "r²SCAN+rVV10 elastic constants in VASP, 4 runs (98 to 102 atoms): 1,253 to 4,883 s each on 16 vCPUs (AMD EPYC).", "HSE06 levels in VASP, 4 runs (98 to 102 atoms): 372 to 506 s each on 16 vCPUs (AMD EPYC, Intel Xeon).", "r²SCAN optical spectrum in VASP, 4 runs (98 to 102 atoms): 791 to 1,919 s each on 16 vCPUs (AMD EPYC, Intel Xeon).", "r²SCAN+rVV10 elastic constants in VASP, with no result, 2 runs: 1,712 to 2,892 s each on 16 vCPUs (AMD EPYC)."]}